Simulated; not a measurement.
{"formula": "Ba5Mg4Zn", "space_group": "P4/mmm", "property": "optical response and colour of a metal", "method": {"name": "r²SCAN", "program": "dft", "known_error": "In our tests on 21 metals, its reflectance near 633 nm missed the measured one by 4 percentage points in the median, but by 19 to 28 in copper, TiN and AuAl₂, and in an earlier test by 38 in VN."}, "notes": ["The spectrum is that of independent particles, without local fields or spin–orbit coupling. The free electrons' damping isn't calculated, but taken as 0.1 eV. The transitions between bands are smeared by 0.1 eV, and their lifetimes, which would smooth peaks and dips, are left out.", "A reflectance is a flat surface's at normal incidence, and the colour is that of its mirror reflection in daylight. They and ε are means over polarisations. The film is free-standing and has that mean ε, and the sunlight is AM1.5G. The sphere is far smaller than the wavelength, and a value for a range is a mean over photon energy. The dip is the lowest clear local minimum from 390 to 750 nm, and its place is only rough.", "The lowest plasmon is taken as the first energy at which ε₁ rises through zero with an ε₂ under 2, or under 5 if that zero is sharp. The strongest peak of energy loss can lie far higher."], "structure": {"cell": {"a": 4.272, "c": 22.028}, "sites": [["Ba", "1a", 0, 0, 0], ["Ba", "2g", 0, 0, 0.2048], ["Ba", "2g", 0, 0, 0.4118], ["Mg", "2h", 0.5, 0.5, 0.1028], ["Mg", "2h", 0.5, 0.5, 0.3068], ["Zn", "1d", 0.5, 0.5, 0.5]], "relaxed_in": "r²SCAN", "starting_structure": "a calculated one from the Alexandria database"}, "values": {"unscreened_plasma_energy_of_free_electrons_eV": 3.74, "least_unscreened_plasma_energy_over_polarisations_eV": 3.46, "polarisation_of_plasmon_and_onset": "across c", "lowest_plasmon_eV": 7.78, "interband_onset_eV": null, "reflectance_percent": {"450 nm": 51, "550 nm": 55, "633 nm": 50, "650 nm": 49}, "permittivity_at_633_nm": {"ε1": -1.9, "ε2": 13}, "dip_in_reflectance": {"wavelength_nm": 720, "reflectance_percent": 46}, "interband_ε2": {"0.5 eV": 42, "0.75 eV": 35, "1 eV": 20, "1.25 eV": 10, "1.5 eV": 9.2, "2 eV": 13, "3 eV": 7.1, "5 eV": 2.2}, "plasmonic_quality_−ε1/ε2_at_633_nm": 0.14, "colour_CIELAB": {"L*": 79, "a*": -5, "b*": 2, "C*": 6}, "sunlight_absorbed_by_an_opaque_piece_percent": 41, "daylight_through_a_10_nm_film_percent": 35, "width_of_hyperbolic_range_eV": 0.0, "absorption_of_a_small_sphere_in_water_um2_per_um3": {"400 to 700 nm": 29, "700 to 1350 nm": 11}, "mean_interband_ε2_from_800_to_2500_nm": 22}, "ground_state": {"method": "r²SCAN", "program": "dft", "energy_above_hull_meV_per_atom": 33, "magnetic_order": "none"}, "notes_on_the_results": {"notes": ["The free electrons' plasma energy is 3.74 eV (3.9 across c and 3.5 along c). The plasmon is given for light polarised across c, where the crystal conducts best. With the transitions between bands, the lowest plasmon lies at 7.78 eV, where that polarisation's ε₁ rises through zero and ε₂, with the free electrons' part, is 0.55. By axis, the lowest plasmons are: 7.78 eV across c and none under 8 eV along c.", "Up to 8 eV, the mean ε₂ of the transitions between bands has a local peak of 13 at 2.0 eV. For light polarised across c, the ε₂ of the transitions between bands is already over 1 at 0.3 eV, the lowest energy that is looked at, so no onset is given. A clear window, in which it stays under 1 just above the plasmon, is looked for only where the plasmon lies under 5 eV.", "The absorption of a small sphere of it in water has no strong, clear peak between 0.5 and 5 eV, but rises to 160 μm² per μm³ by 5 eV. The sphere's plasmon needs ε₁ near −3.5 and a small ε₂.", "From 7.78 eV to 8 eV, the highest that is looked at, ε₁ is negative for one polarisation and positive for another. But to count as hyperbolic it has to be larger in size than ε₂ in both, and no such range is 0.05 eV wide. Within that stretch it comes nearest at 7.99 eV, where ε is 0.07 + 0.61i across c and −0.07 + 0.68i along c."]}, "run_times": {"this_property": ["r²SCAN single point with independent-particle optics (10 atoms, 144 k-points, 36-point k-mesh for the optics, 185 bands, k·p interpolation between the k-points): 99 s on 4 vCPUs (AMD EPYC)."]}}